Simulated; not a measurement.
{"formula": "BaCF", "space_group": "C2/m", "property": "phonon spectrum", "method": {"name": "harmonic phonons by finite displacements in r²SCAN", "program": "The DFT code for the forces and phonopy 4.13 for the interpolation, with our own scripts for the force constants and sums", "known_error": "In our tests of r²SCAN on insulators without moments, the highest optical frequency at Γ, without any longitudinal shift, was typically 1.3% from the measured one (91 crystals) and the entropy at 298 K 1.2% (62), with nine in ten within about 6 and 4%, but one soft polar mode was 30% too low."}, "notes": ["The force constants are from frozen waves at 14 distinct wavevectors, on a superlattice that is at least 17 Å across.", "The LO–TO splitting is from Born charges and ε∞ found by perturbation theory with r²SCAN.", "The sums over the modes are given whether or not the crystal survives to each temperature, and leave out anharmonicity and thermal expansion.", "An instability between the calculated wavevectors could be missed, as could a weak one to a uniform strain.", "The Debye temperature is that of a Debye spectrum with the same mean frequency, and can lie far from the usual one, which rests on the sound waves.", "The dispersion's lines are in the reciprocal axes of the conventional cell, and run from Γ up to the wave that doubles the primitive cell. A point with * is interpolated, which is least sure for the lowest branches, and can make a real mode imaginary. At ζ = 0 the longitudinal modes have their shift for that direction.", "Wavevectors q are in the reciprocal axes of the conventional cell.", "The remaining notes are on the crystal's structure and ground state.", "The gap in r²SCAN is typically 20 to 30% too narrow, by our tests."], "structure": {"cell": {"a": 7.715, "b": 4.382, "c": 7.659, "beta": 94.78}, "sites": [["Ba", "4i", 0.1488, 0, 0.2665], ["C", "4i", 0.4602, 0, 0.068], ["F", "4i", 0.176, 0, 0.6139]], "relaxed_in": "r²SCAN", "starting_structure": "a calculated one from the Alexandria database"}, "values": {"has_imaginary_modes": false, "highest_frequency_cm-1": 1908, "optical_frequencies_at_gamma_cm-1": [56, 65, 132, 174, 181, 187, 190, 197, 223, 226, 227, 234, 235, 282, 1906], "frequencies_at_zone_boundary_cm-1": {"q = (0, 0, 1/2)": [20, 41, 48, 49, 78, 103, 173, 176, 191, 194, 217, 226, 230, 233, 234, 291, 326, 1906], "q = (1, 0, 1/2)": [61, 65, 80, 84, 120, 144, 150, 174, 186, 192, 205, 218, 218, 220, 220, 265, 307, 1907], "q = (1/2, 1/2, 0)": [62, 68, 79, 96, 122, 133, 160, 164, 185, 203, 207, 210, 215, 223, 238, 280, 294, 1907], "q = (1/2, 1/2, 1/2)": [63, 69, 82, 83, 126, 135, 161, 165, 182, 196, 202, 213, 223, 226, 244, 256, 307, 1907], "q = (1, 0, 0)": [69, 72, 80, 92, 125, 128, 157, 166, 171, 199, 206, 206, 215, 220, 233, 291, 291, 1908]}, "dispersion_cm-1": {"(ζ, 0, 0)": {"ζ = 0": [0, 0, 0, 56, 65, 132, 181, 187, 189, 197, 210, 223, 227, 234, 235, 282, 329, 1906], "ζ = 1/4*": [24, 25, 46, 61, 76, 129, 178, 183, 190, 197, 202, 222, 225, 233, 235, 282, 326, 1906], "ζ = 1/2": [46, 47, 70, 86, 98, 119, 171, 174, 188, 196, 200, 214, 219, 227, 237, 282, 317, 1907], "ζ = 3/4*": [62, 63, 77, 102, 116, 119, 161, 171, 174, 199, 204, 207, 217, 221, 235, 284, 305, 1907], "ζ = 1": [69, 72, 80, 92, 125, 128, 157, 166, 171, 199, 206, 206, 215, 220, 233, 291, 291, 1908]}, "(0, ζ, 0)": {"ζ = 0": [0, 0, 0, 56, 65, 132, 174, 187, 190, 197, 215, 226, 227, 234, 235, 282, 328, 1906], "ζ = 1/4*": [18, 45, 67, 78, 86, 128, 166, 183, 191, 192, 195, 223, 224, 232, 239, 285, 316, 1906], "ζ = 1/2": [54, 80, 88, 107, 116, 122, 161, 175, 184, 186, 195, 206, 225, 237, 238, 281, 292, 1907], "ζ = 3/4*": [78, 79, 89, 109, 121, 121, 157, 162, 176, 196, 197, 205, 225, 231, 241, 282, 283, 1908], "ζ = 1": [69, 72, 80, 92, 125, 128, 157, 166, 171, 199, 206, 206, 215, 220, 233, 291, 291, 1908]}, "(0, 0, ζ)": {"ζ = 0": [0, 0, 0, 56, 65, 132, 174, 181, 187, 197, 223, 224, 227, 234, 235, 277, 331, 1906], "ζ = 1/8*": [9, 13, 23, 55, 64, 130, 174, 179, 189, 196, 223, 224, 227, 234, 234, 280, 330, 1906], "ζ = 1/4*": [16, 25, 43, 52, 62, 122, 175, 176, 191, 194, 220, 226, 229, 233, 234, 285, 329, 1906], "ζ = 3/8*": [19, 35, 50, 51, 69, 111, 174, 175, 192, 193, 218, 226, 230, 233, 234, 289, 327, 1906], "ζ = 1/2": [20, 41, 48, 49, 78, 103, 173, 176, 191, 194, 217, 226, 230, 233, 234, 291, 326, 1906]}}, "density_of_states": {"bin_width_cm-1": 100, "percent_of_modes": [23, 34, 34, 4, 0, 0, 0, 0, 0, 0, 0, 0, 0, 0, 0, 0, 0, 0, 0, 6]}, "mean_frequency_cm-1": 268, "mean_frequency_by_element_cm-1": {"Ba": 98, "C": 499, "F": 206}, "debye_temperature_of_the_mean_frequency_K": 514, "widest_gap_cm-1": 1574, "branch_groups": [{"branches": 6, "range_cm-1": [0, 144], "kinetic_energy_percent": {"Ba": 91}}, {"branches": 9, "range_cm-1": [150, 248], "kinetic_energy_percent": {"F": 53, "C": 42}}, {"branches": 2, "range_cm-1": [256, 332], "kinetic_energy_percent": {"C": 48, "F": 47}}, {"branches": 1, "range_cm-1": [1906, 1908], "kinetic_energy_percent": {"C": 100}}], "zero_point_energy_meV_per_atom": 49.8, "vibrational_free_energy_meV_per_atom": {"50 K": 49, "100 K": 45, "200 K": 27, "298 K": -1, "600 K": -128, "1000 K": -353}, "vibrational_entropy_J_per_K_mol_atoms": {"50 K": 3.6, "100 K": 10.8, "200 K": 23.2, "298 K": 31.7, "600 K": 47.7, "1000 K": 59.9}, "isochoric_heat_capacity_J_per_K_mol_atoms": {"50 K": 6.6, "100 K": 14.5, "200 K": 20.5, "298 K": 22.1, "600 K": 23.5, "1000 K": 24.2}, "isochoric_specific_heat_at_298_K_J_per_g_K": 0.393, "mean_on_site_force_constant_N_per_m": {"Ba": 95, "C": 458, "F": 51}, "rms_displacement_along_one_axis_at_298_K_Å": {"Ba": 0.107, "C": 0.138, "F": 0.129}, "rms_displacement_along_one_axis_at_0_K_Å": {"Ba": 0.039, "C": 0.078, "F": 0.07}, "rms_displacement_by_axis_at_298_K_Å": {"Ba": {"a": 0.1, "b": 0.105, "c": 0.116}, "C": {"a": 0.135, "b": 0.147, "c": 0.127}, "F": {"a": 0.127, "b": 0.128, "c": 0.132}}}, "ground_state": {"method": "r²SCAN", "program": "dft", "energy_above_hull_meV_per_atom": 28, "magnetic_order": "none"}, "notes_on_the_results": {"notes": ["The optical frequencies at Γ are without the shift of the longitudinal modes, which takes none above the highest.", "The zone's boundary is listed only where a wave doubles the cell. The softest mode there has 80% of its kinetic energy on Ba and 13% on F, and moves the atoms mostly along b."]}, "run_times": {"this_property": ["r²SCAN single point, 49 runs: from 15 s (6 atoms, 128 k-points) to 39 s (12 atoms, 64 k-points) on 4 vCPUs (Intel Xeon), summing to 24 min.", "r²SCAN single point, 58 runs (24 atoms, 32 k-points): 11 to 31 s each on 16 vCPUs, summing to 17 min.", "r²SCAN DFPT permittivity and Born charges with their ground state (6 atoms, 72 k-points, further k-points of its own for the field's response): 10 s on 16 vCPUs (Intel Xeon).", "phonopy, phonon spectrum and thermal properties from given force constants (6 atoms): 2 s on 4 vCPUs (AMD EPYC).", "phonopy, phonon density of states from given force constants (6 atoms): 2 s on 4 vCPUs (AMD EPYC).", "phonopy, phonon dispersion from given force constants (6 atoms): 2 s on 4 vCPUs (AMD EPYC).", "Together these used 6.3 vCPU-hours."]}}